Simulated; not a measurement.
{"property": "adsorption energy", "adsorbate": "ZrCl4", "adsorbate_name": "zirconium tetrachloride", "adsorbate_formula": "Cl4Zr", "surface": "bare hexagonal La₂O₃(0001)", "series": ["Adsorption of compounds of Zr on bare hexagonal La₂O₃(0001), changing the ligands", "Adsorption of the compounds MCl4 on bare hexagonal La₂O₃(0001), changing the central atom M", "Adsorption of ZrCl4 on bare oxides, changing the oxide", "Adsorption of ZrCl4 on hexagonal La₂O₃(0001), changing how the surface is ended"], "definition": "The energy of the slab with one adsorbate, less those of the relaxed clean slab and the free adsorbate, so that a negative one means binding. It has no zero-point, thermal or spin–orbit term.", "method": "Plane-wave PAW DFT, with a dipole correction and Gaussian smearing of 0.01 eV, extrapolated to none. r²SCAN+rVV10 relaxed the slabs at a cutoff of 570 eV with the Γ point. rev-vdW-DF2, RPBE-D3, HSE06-D3 and ωB97M-V are self-consistent single points on those structures, at 510 eV (570 for ωB97M-V). D3 is the dftd3 library's, with zero damping for RPBE and Becke–Johnson damping for HSE06. The free adsorbate is in a box, at Γ. The DFT code's cutoffs are the middle of a smooth edge, and its single points have its search for lower electronic states. The slab's runs have no spin, and that with the adsorbate was tested for a magnetic state.", "slab": "The slab was cut from the bulk crystal, with 2 layers of five planes, of which the lowest is held. Its back is bare and relaxed. Its cell has 54 O and 36 La, and one adsorbate on one side, which is 0.83 per nm².", "search": "The learned potential PET-MAD with D3 and another learned potential proposed poses from 208 starts and 48 further moves. DFT took a few steps in 10 trials, and went on to relax 4. The search was for the whole molecule, and didn't look for its reactions, whose products may lie much lower. Starts were put in contact, so a barrier may lie between the gas and a structure here.", "known_errors": "Against 25 measured energies of small molecules on bare MgO, TiO₂ and ZnO, r²SCAN+rVV10 passed our check. It missed them by 0.12 eV on average (20% of their mean), always binding too strongly, and changes between like cases by 0.08 eV (23%). The other methods' errors in the energies were 9% in rev-vdW-DF2, 17% in RPBE-D3, 24% in HSE06-D3 and 19% in ωB97M-V. None of those adsorbates had Cl or Zr, so this case counts as unchecked. In 76 adsorptions of molecules on silicon and, less often, its oxide and nitride, mostly weak ones, the mean differences from our values corrected to CCSD(T) were 8% (0.05 eV) for r²SCAN+rVV10, 10% for rev-vdW-DF2, 12% for ωB97M-V, 15% for RPBE-D3 and 17% for HSE06-D3. In 70 random cases, two searches that were at least as thorough as this one differed by over 0.05 eV in five (by up to 1.2 eV, or about 50%), and in a sixth only one of them found a minimum with the molecule whole. So a lower structure is missed in a few per cent or more. In 25 cases, 1.3 to 2 times the area moved the energy by 0.02 eV on average (1%), and 0.19 at most. In 27 cases on nine crystalline faces, a slab half as thick again moved it by 0.01 eV on average (1%) and 0.08 at most, but on rutile TiO₂(110) the thickness moved it by up to 0.3 eV (12%).", "adsorption_energy_eV": {"r²SCAN+rVV10": -2.88, "rev-vdW-DF2": -2.43, "RPBE-D3": -2.19, "HSE06-D3": -3.39, "ωB97M-V": -2.99}, "agreement": "The 5 functionals agree on the sign. They span 1.20 eV, or 42% of r²SCAN+rVV10's value.", "log10_of_the_desorption_rate_per_s": {"about": "Only an estimate, which takes the binding energy for the barrier. Its prefactor of 1e16 per second is assumed, and could be off by two or three powers of ten. Each 0.1 eV of error in the energy is about another, and r²SCAN+rVV10 mostly binds too strongly, so the true rate is probably higher, and may lie outside the range. A reaction may come first.", "150 °C": {"r²SCAN+rVV10": -18, "range_over_the_functionals": [-24, -10]}, "300 °C": {"r²SCAN+rVV10": -9, "range_over_the_functionals": [-14, -3]}}, "in_r²SCAN+rVV10": {"geometry": {"about": "A bond here is a distance within 0.4 Å of the sum of two covalent radii, or 0.3 Å with H.", "binding": "Its Zr is bonded to 1 O of the surface; 2 of its Cl are each bonded to 1 La of the surface; 1 of its Cl is bonded to 2 La of the surface. Within the slab 1 La–O bond formed.", "bonds_to_the_surface": {"adsorbate Zr (which had bonds to 4 Cl) to surface O (which had bonds to 3 La)": {"ang": [1.89], "bond_index_ICOBI": [1.2]}, "adsorbate Cl (which had bonds to 1 Zr) to surface La (which had bonds to 6 O)": {"ang": [3.17, 3.18, 3.24, 3.29], "bond_index_ICOBI": [0.24, 0.23, 0.22, 0.19]}}, "height_of_its_lowest_Cl_over_the_outermost_O_ang": 1.95, "its_most_changed_bonds_free_and_adsorbed_ang": {"Zr–Cl": [[2.324, 2.576], [2.323, 2.439], [2.323, 2.424], [2.323, 2.393]]}, "largest_move_in_the_slab_but_for_H_ang": {"O": 0.85}, "shortest_distance_to_its_periodic_images_ang": 7.13}, "parts_of_the_energy_eV": {"straining_the_slab": 1.42, "straining_the_adsorbate": 2.11, "joining_the_two_in_those_shapes": -6.41}, "rVV10's_term_within_the_whole_eV": -0.52, "bader_charges_e": {"net_on_the_adsorbate's_atoms": -0.34, "at_its_closest_bonds_before_and_after": {"adsorbate Zr (which had bonds to 4 Cl)": [2.35, 2.42], "surface O (which had bonds to 3 La)": [-1.38, -1.29], "adsorbate Cl (which had bonds to 1 Zr)": [-0.59, -0.68], "surface La (which had bonds to 6 O)": [2.09, 2.1]}}, "dipole_of_the_free_adsorbate_debye": 0.01, "shift_of_the_vacuum_level_on_adsorption_eV": 0.97, "vibrations": {"about": "Harmonic and unscaled. The slab is fixed but for atoms bonded to the adsorbate (unless 6.5 or more times as heavy as their partner), so some modes are partly the slab's. The zero-point change is with all of it fixed. The adsorbed list has only modes with over 12% of their kinetic energy on the adsorbate, so it may lack the Zr–O stretching against the surface, in which mostly the slab's lighter atom moves. Modes against the surface are rough, and those under 100 cm⁻¹ aren't listed.", "free_per_cm": [425, 423, 422, 373, 105, 104, 104], "adsorbed_per_cm": [705, 385, 336, 323, 283, 245, 185, 182, 160, 152, 145, 145, 138, 135, 134, 127, 120, 107], "change_of_zero_point_energy_on_adsorption_eV": 0.02}, "other_relaxed_structures": [{"binding": "Its Zr is bonded to 1 O of the surface; 4 of its Cl are each bonded to 1 La of the surface.", "closest_bonds": ["adsorbate Zr (which had bonds to 4 Cl) to surface O (which had bonds to 3 La), 1.88 Å", "adsorbate Cl (which had bonds to 1 Zr) to surface La (which had bonds to 6 O), 3.21 Å"], "energy_from_the_same_zero_eV": -2.86}, {"binding": "Its Zr is bonded to 2 O of the surface; 2 of its Cl are each bonded to 2 La of the surface; 1 of its Cl is bonded to 1 La of the surface. Within the slab 1 La–O bond opened and 2 La–O bonds formed.", "closest_bonds": ["adsorbate Zr (which had bonds to 4 Cl) to surface O (which had bonds to 3 La), 1.98 Å", "adsorbate Zr (which had bonds to 4 Cl) to surface O (which had bonds to 3 La), 2.07 Å"], "energy_from_the_same_zero_eV": -2.8}], "structure": {"about": "In Å, from the slab's nearest atom, with z along the outward normal.", "cell_ang": [[11.786, 0.0, 0.0], [-5.893, 10.207, 0.0], [0.0, 0.0, 31.0]], "adsorbate": ["Zr -0.16 0.08 1.88", "Cl -2.01 -1.45 2.22", "Cl 1.20 1.80 2.84", "Cl 1.58 -1.60 2.13", "Cl -1.90 1.93 1.43"], "nearest_atoms_of_the_slab": ["O 0.00 0.00 0.00", "O -2.11 3.39 -1.29", "La 1.94 -1.28 -1.00", "La -0.07 2.28 -1.15", "La -2.16 -1.25 -1.01", "O 1.90 -3.53 -0.49", "La -4.09 2.13 -1.00", "O -2.06 -3.52 -0.62", "O -4.09 -0.12 -0.46", "O 1.84 3.33 -0.45", "O 3.83 -0.06 -0.52"]}}, "orbital_levels_from_the_vacuum_eV": {"about": "A thin slab's edges differ from a thick crystal's, and may be those of either face. An empty level within 1.2 eV of the vacuum is left out.", "r²SCAN+rVV10": {"clean_slab_over_the_whole_zone": {"highest_filled": -5.74, "lowest_empty": -1.34}, "free_adsorbate": {"highest_filled": -8.67, "lowest_empty": -3.37}, "clean_slab_on_the_mesh": {"highest_filled": -5.81, "lowest_empty": -1.34}, "with_the_adsorbate_on_the_mesh": {"highest_filled": -6.61, "lowest_empty": -3.23, "shares_of_those_on_the_adsorbate": [0.01, 0.91]}}, "HSE06": {"clean_slab_over_the_whole_zone": {"highest_filled": -6.36}, "free_adsorbate": {"highest_filled": -9.3, "lowest_empty": -3.11}, "clean_slab_on_the_mesh": {"highest_filled": -6.44}, "with_the_adsorbate_on_the_mesh": {"highest_filled": -7.25, "lowest_empty": -2.9, "shares_of_those_on_the_adsorbate": [0.01, 0.91]}}}, "runs_below": "They are those on the slab with its adsorbate, and any that ran out of memory. The references' had like inputs, and are left out with their warnings. The first steps were stopped after six on purpose, which the DFT code can call a failure.", "run_times": ["relaxations with a learned potential, and not DFT (95 atoms): 23 s on one shared H100.", "search for poses with the learned potential PET-MAD-S 1.6.0 and D3 (95 atoms): 632 s on 16 vCPUs (Intel Xeon).", "r²SCAN+rVV10 first steps from several poses in the DFT code, 3 runs (95 atoms): 150 to 311 s each on 8 vCPUs (AMD EPYC).", "r²SCAN+rVV10 relaxation, 2 runs (95 atoms): 93 to 105 s each on 8 vCPUs (AMD EPYC).", "r²SCAN+rVV10 forces at displaced structures, for vibrations, in the DFT code (95 atoms): 2,364 s on 8 vCPUs (AMD EPYC).", "r²SCAN+rVV10 single point, 3 runs (95 atoms): 138 to 250 s each on 8 vCPUs (AMD EPYC).", "rev-vdW-DF2 and RPBE single points (95 atoms): 45 s on 8 vCPUs (AMD EPYC).", "HSE06 single point (95 atoms): 14 s on one H200.", "ωB97M-V single point (95 atoms): 21 s on one H200."]}